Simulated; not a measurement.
{"formula": "NiSnF6", "space_group": "C2/m", "property": "Bader charges", "method": {"name": "r²SCAN+U (U = 2.4 eV on Ni), with Bader's analysis of the density", "program": "our DFT code", "known_error": "In our tests on over 100 crystals, our DFT code's and VASP's mean charges of an element differed by 0.01 e in the median, and by about 0.3 e at most, in perchlorates, where our DFT code's match a calculation with all the electrons."}, "notes": ["A Bader charge is not an oxidation state: in a salt it's usually smaller, and in an alloy it also counts how the atoms share the space.", "Our own script averages the atoms' charges, and gives any maximum of the density on a bond between two like atoms of a non-metal or metalloid to those atoms.", "The values leave out spin–orbit coupling.", "The remaining notes are on the crystal's structure and ground state.", "In our tests on five chlorides and bromides, the gap in r²SCAN with a U was up to 1.5 eV too narrow. We have tested no fluoride, whose gap may be several eV too narrow.", "r²SCAN+U can choose the wrong magnetic order, or give one to a crystal that really has none."], "caution": "The crystal's structure or ground state is in some doubt; see the notes after the results.", "values": {"mean_charges_e": {"Ni": 1.56, "Sn": 2.88, "F": -0.74}, "mean_basin_volumes_Å3": {"Ni": 8.7, "Sn": 9.2, "F": 15.1}}, "structure": {"cell": {"a": 9.22, "b": 5.598, "c": 5.304, "beta": 125.11}, "sites": [["Ni", "2a", 0, 0, 0], ["Sn", "2d", 0, 0.5, 0.5], ["F", "4i", 0.2523, 0, 0.1313], ["F", "8j", 0.0603, 0.2518, 0.3119]], "relaxed_in": "r²SCAN+U (U = 2.4 eV on Ni)", "starting_structure": "a calculated one from the Alexandria database"}, "ground_state": {"method": "r²SCAN+U", "program": "our DFT code", "energy_above_hull_meV_per_atom": 12, "magnetic_order": "antiferromagnetic"}, "notes_on_the_results": {"notes": ["The basins leave out 3% of the cell, where the density is under 0.001 electrons per bohr³.", "The remaining notes are on the crystal's structure and ground state.", "The crystal lies 12 meV per atom above another structure of this formula, one from the Materials Project in space group R-3."]}, "run_times": {"this_property": ["Our DFT code, r²SCAN+U single point with Bader charges (16 atoms, 192 k-points, spin-polarised): 44 s on 16 vCPUs (AMD EPYC)."]}}